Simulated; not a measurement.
{"formula": "C14H10Br2CuN4", "space_group": "P2_1/c", "property": "electric field gradients and quadrupole couplings", "method": {"name": "r²SCAN+rVV10", "program": "dft", "known_error": "In our tests on 74 crystals, none a known magnet or with a U, 83 quadrupole couplings lay typically 10% from the measured ones, but small ones can be far off, and in four salts with nearly degenerate d orbitals Fe's Mössbauer splittings were mostly 1.6 to 3 times too large."}, "notes": ["The gradients are for atoms at rest. Vzz is the tensor's principal value of largest size. A coupling is the size of eQVzz/h, for the isotope's tabulated quadrupole moment Q (Stone, IAEA, INDC(NDS)-0833, 2021). A site's number counts its element's sites in the structure's order.", "The gradients are those of the magnetic state, whose order, uneven filling of the orbitals or slight distortion can give a site a gradient or an asymmetry that the structure's symmetry forbids. Where it makes a site's atoms differ, the largest is given. An NQR line leaves out the hyperfine field of that order, which would split it.", "Our tests had no ²H, and no ¹⁴N in a molecule. Where water or a CH₃, NH₃ or NH₄ group turns, a measured coupling is an average, and can be far smaller.", "The remaining notes are on the crystal's structure and ground state.", "Without a U, the gap in r²SCAN+rVV10 of a compound with moments on an open d shell can be several times too narrow.", "r²SCAN+rVV10 can choose the wrong magnetic order, or give one to a crystal that really has none."], "caution": "Some of these results are doubtful; see the notes after them.", "structure": {"cell": {"a": 4.015, "b": 12.493, "c": 13.419, "beta": 94.21}, "sites": [["Cu", "2a", 0, 0, 0], ["C", "4e", 0.0638, 0.2275, 0.7801], ["C", "4e", 0.06, 0.6776, 0.183], ["C", "4e", 0.1433, 0.7227, 0.5381], ["C", "4e", 0.1797, 0.6793, 0.0884], ["C", "4e", 0.3386, 0.5874, 0.0429], ["C", "4e", 0.4005, 0.5869, 0.9414], ["C", "4e", 0.4416, 0.0016, 0.6009], ["N", "4e", 0.024, 0.6353, 0.579], ["N", "4e", 0.075, 0.1349, 0.8291], ["H", "4e", 0.0576, 0.6061, 0.2285], ["H", "4e", 0.1602, 0.2256, 0.7067], ["H", "4e", 0.2201, 0.7109, 0.4634], ["H", "4e", 0.3214, 0.6534, 0.8935], ["H", "4e", 0.406, 0.0037, 0.6803], ["Br", "4e", 0.4049, 0.0806, 0.1209]], "relaxed_in": "r²SCAN+rVV10", "starting_structure": "a measured one from the Crystallography Open Database"}, "values": {"sites": {"Cu": {"Vzz_1e21_V_per_m2": -7.54, "asymmetry": 0.13, "Vzz_axis": "at 90° to its shortest bond (to N)", "isotope": "63Cu", "quadrupole_coupling_size_MHz": 40.1, "highest_NQR_line_MHz": 20.1}, "C1": {"Vzz_1e21_V_per_m2": 3.1, "asymmetry": 0.6}, "C2": {"Vzz_1e21_V_per_m2": 3.95, "asymmetry": 0.11}, "C3": {"Vzz_1e21_V_per_m2": 3.19, "asymmetry": 0.85}, "C4": {"Vzz_1e21_V_per_m2": 3.3, "asymmetry": 0.25}, "C5": {"Vzz_1e21_V_per_m2": 2.52, "asymmetry": 0.55}, "C6": {"Vzz_1e21_V_per_m2": 2.98, "asymmetry": 0.15}, "C7": {"Vzz_1e21_V_per_m2": 3.25, "asymmetry": 0.13}, "N1": {"Vzz_1e21_V_per_m2": -6.9, "asymmetry": 0.23, "isotope": "14N", "quadrupole_coupling_size_MHz": 3.41, "highest_NQR_line_MHz": 2.75}, "N2": {"Vzz_1e21_V_per_m2": -11.3, "asymmetry": 0.05, "isotope": "14N", "quadrupole_coupling_size_MHz": 5.6, "highest_NQR_line_MHz": 4.27}, "H1": {"Vzz_1e21_V_per_m2": 2.75, "asymmetry": 0.05, "isotope": "2H", "quadrupole_coupling_size_MHz": 0.19, "highest_NQR_line_MHz": 0.145}, "H2": {"Vzz_1e21_V_per_m2": 2.78, "asymmetry": 0.05, "isotope": "2H", "quadrupole_coupling_size_MHz": 0.192, "highest_NQR_line_MHz": 0.147}, "H3": {"Vzz_1e21_V_per_m2": 2.74, "asymmetry": 0.1, "isotope": "2H", "quadrupole_coupling_size_MHz": 0.189, "highest_NQR_line_MHz": 0.147}, "H4": {"Vzz_1e21_V_per_m2": 2.89, "asymmetry": 0.08, "isotope": "2H", "quadrupole_coupling_size_MHz": 0.2, "highest_NQR_line_MHz": 0.154}, "H5": {"Vzz_1e21_V_per_m2": 2.74, "asymmetry": 0.08, "isotope": "2H", "quadrupole_coupling_size_MHz": 0.189, "highest_NQR_line_MHz": 0.146}, "Br": {"Vzz_1e21_V_per_m2": 26.1, "asymmetry": 0.34, "isotope": "79Br", "quadrupole_coupling_size_MHz": 195, "highest_NQR_line_MHz": 99.3}}}, "ground_state": {"method": "r²SCAN+rVV10", "program": "dft", "energy_above_hull_meV_per_atom": 308, "magnetic_order": "antiferromagnetic"}, "notes_on_the_results": {"notes": ["Among the atoms of Cu, Vzz lies along 2 different directions.", "By Löwdin's projections, Cu's d orbitals hold 9.42 electrons, and dxy + dx²−y² − (dxz + dyz)/2 − dz² is −0.49, with z along the axis of Vzz. These counts move charge from anions to cations, so they compare only between sites with like neighbours, and to about 0.03 electron. A positive imbalance makes Vzz more positive, but uneven p orbitals, which aren't counted, often outweigh it.", "Where the asymmetry is near 1, Vzz's sign and axis say little."]}, "run_times": {"this_property": ["r²SCAN+rVV10 single point with electric field gradients (124 atoms, 32 k-points, spin-polarised): 3.1 min on 16 vCPUs (AMD EPYC).", "r²SCAN+rVV10 single point (124 atoms, 32 k-points, spin-polarised): 4.2 min on 16 vCPUs (AMD EPYC).", "Together these used 1.9 vCPU-hours."]}}